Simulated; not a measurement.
{"formula": "TiRhGe", "space_group": "Ima2", "property": "electric field gradients and quadrupole couplings", "method": {"name": "r²SCAN", "program": "dft", "known_error": "In our tests on 74 crystals, none a known magnet or with a U, 83 quadrupole couplings lay typically 10% from the measured ones, but small ones can be far off, and in four salts with nearly degenerate d orbitals Fe's Mössbauer splittings were mostly 1.6 to 3 times too large."}, "notes": ["The gradients are for atoms at rest. Vzz is the tensor's principal value of largest size. A coupling is the size of eQVzz/h, for the isotope's tabulated quadrupole moment Q (Stone, IAEA, INDC(NDS)-0833, 2021). A site's number counts its element's sites in the structure's order.", "The gradients are those of the magnetic state, whose order, uneven filling of the orbitals or slight distortion can give a site a gradient or an asymmetry that the structure's symmetry forbids. Where it makes a site's atoms differ, the largest is given. An NQR line leaves out the hyperfine field of that order, which would split it.", "The remaining notes are on the crystal's structure and ground state.", "r²SCAN can give a metal moments that are too large, or that the real one lacks, and can choose the wrong order."], "caution": "Some of these results are doubtful; see the notes after them.", "values": {"sites": {"Ti1": {"Vzz_1e21_V_per_m2": -0.93, "asymmetry": 0.07, "Vzz_axis": "at 70° to its shortest bond (to Ge)", "isotope": "49Ti", "quadrupole_coupling_size_MHz": 5.55, "highest_NQR_line_MHz": 1.19}, "Ti2": {"Vzz_1e21_V_per_m2": 0.25, "asymmetry": 0.93, "Vzz_axis": "at 15° to its shortest bond (to Ge)", "isotope": "49Ti", "quadrupole_coupling_size_MHz": 1.48, "highest_NQR_line_MHz": 0.288}, "Ti3": {"Vzz_1e21_V_per_m2": -2.45, "asymmetry": 0.01, "Vzz_axis": "at 57° to its shortest bond (to Ge)", "isotope": "49Ti", "quadrupole_coupling_size_MHz": 14.6, "highest_NQR_line_MHz": 3.13}, "Rh1": {"Vzz_1e21_V_per_m2": -2.7, "asymmetry": 0.82}, "Rh2": {"Vzz_1e21_V_per_m2": -0.31, "asymmetry": 0.72}, "Ge1": {"Vzz_1e21_V_per_m2": 6.11, "asymmetry": 0.45, "isotope": "73Ge", "quadrupole_coupling_size_MHz": 29.0, "highest_NQR_line_MHz": 4.75}, "Ge2": {"Vzz_1e21_V_per_m2": 1.05, "asymmetry": 0.44, "isotope": "73Ge", "quadrupole_coupling_size_MHz": 4.98, "highest_NQR_line_MHz": 0.817}}}, "structure": {"cell": {"a": 7.247, "b": 11.31, "c": 6.563}, "sites": [["Ti", "4b", 0.25, 0.0007, 0], ["Ti", "4b", 0.25, 0.225, 0.3478], ["Ti", "4b", 0.25, 0.6953, 0.8776], ["Rh", "4a", 0, 0, 0.3235], ["Rh", "8c", 0.045, 0.6246, 0.2056], ["Ge", "4b", 0.25, 0.0389, 0.5834], ["Ge", "8c", 0.0048, 0.6677, 0.5766]], "relaxed_in": "r²SCAN", "starting_structure": "a calculated one from the Materials Project"}, "ground_state": {"method": "r²SCAN", "program": "dft", "energy_above_hull_meV_per_atom": 0, "magnetic_order": "ferromagnetic"}, "notes_on_the_results": {"notes": ["At Rh1, Rh2, Ge1 and Ge2, a coarser mesh of k-points may change the gradient by up to a quarter, or by 0.04 × 10²¹ V/m² where it is small.", "Where the asymmetry is near 1, Vzz's sign and axis say little."]}, "run_times": {"this_property": ["r²SCAN single point with electric field gradients, 2 runs (18 atoms, spin-polarised): 85 s (384 k-points) and 2.4 min (720 k-points) on 16 vCPUs (AMD EPYC)."]}}